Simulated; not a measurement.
{"formula": "Cu3Mg(OH)6Cl2", "space_group": "P-3m1", "property": "formation and cohesive energy", "units": {"formation energy": "eV per atom", "cohesive energy": "eV per atom"}, "notes": ["The measured volume is a single paper's, mostly at room temperature, and other papers' can differ from it by 1 or 2%.", "These energies are for 0 K, without zero-point motion, and without spin–orbit coupling unless their method names it.", "The starting structure is a measured one from the Crystallography Open Database, with 18 atoms in the primitive cell.", "The ground states with a U are in r²SCAN+U+rVV10 (U = 3 eV on Cu).", "Each ground state has the lowest of a few collinear magnetic orders, which needn't be the real crystal's.", "A method without structure_from relaxed the crystal itself. Its time sums all of its runs on this crystal, with any search of magnetic orders. A method with structure_from starts from that ground state, whose runs its time leaves out, and so does one with relaxed_again_from, which then relaxes the crystal by its own method. Runs on elements and free atoms, which many crystals share, are mostly left out too. Machines differ, so like runs' times can differ severalfold. K-points are counted before symmetry."], "calculated": {"the local density approximation": [{"method": "LDA", "program": "our DFT code", "notes": ["Its PAW files were made for PBE, and in tests two programs' LDA formation energies typically differed by 0.01 eV per atom, and by 0.02 in oxides."], "values": {"formation energy": -1.279}, "volume_above_measured_percent": -7.7, "magnetic_order": "antiferromagnetic", "vCPU_hours": 2.0, "longest_run": "Our DFT code, LDA single point with band energies (36 atoms, 288 k-points, bands at 39 k-points, spin-polarised): 2.0 min on 16 vCPUs (Intel Xeon)"}], "GGAs": [{"method": "BLYP", "program": "our DFT code", "values": {"formation energy": -1.064}, "volume_above_measured_percent": 8.6, "magnetic_order": "antiferromagnetic", "vCPU_hours": 1.9, "longest_run": "Our DFT code, BLYP single point with band energies (36 atoms, 144 k-points, bands at 103 k-points, spin-polarised): 2.8 min on 16 vCPUs (Intel Xeon)"}, {"method": "PBE", "program": "our DFT code", "values": {"formation energy": -1.041}, "volume_above_measured_percent": 3.3, "magnetic_order": "antiferromagnetic", "vCPU_hours": 1.4, "longest_run": "Our DFT code, PBE single point with band energies (36 atoms, 144 k-points, bands at 107 k-points, spin-polarised): 81 s on 16 vCPUs (AMD EPYC)"}, {"method": "PBEsol", "program": "our DFT code", "values": {"formation energy": -1.101}, "volume_above_measured_percent": -3.0, "magnetic_order": "antiferromagnetic", "vCPU_hours": 2.1, "longest_run": "Our DFT code, PBEsol single point with band energies (36 atoms, 126 k-points, bands at 121 k-points, spin-polarised): 3.2 min on 16 vCPUs (Intel Xeon)"}, {"method": "revPBE", "program": "our DFT code", "values": {"formation energy": -0.93}, "volume_above_measured_percent": 8.1, "magnetic_order": "antiferromagnetic", "vCPU_hours": 2.3, "longest_run": "Our DFT code, revPBE single point with band energies (36 atoms, 144 k-points, bands at 103 k-points, spin-polarised): 4.4 min on 16 vCPUs (Intel Xeon)"}, {"method": "RPBE", "program": "our DFT code", "values": {"formation energy": -0.931}, "volume_above_measured_percent": 9.8, "magnetic_order": "antiferromagnetic", "vCPU_hours": 1.3, "longest_run": "Our DFT code, RPBE single point with band energies (36 atoms, 144 k-points, bands at 103 k-points, spin-polarised): 58 s on 16 vCPUs (AMD EPYC)"}], "GGAs with dispersion forces": [{"method": "BEEF-vdW", "program": "VASP 6.6.1", "values": {"formation energy": -1.026}, "volume_above_measured_percent": 6.2, "magnetic_order": "ferromagnetic, undecided"}, {"method": "optB86b-vdW", "program": "VASP 6.6.1", "values": {"formation energy": -1.123}, "volume_above_measured_percent": -1.3, "magnetic_order": "ferromagnetic, undecided"}, {"method": "optB88-vdW", "program": "VASP 6.6.1", "values": {"formation energy": -1.162}, "volume_above_measured_percent": -0.1, "magnetic_order": "ferromagnetic, undecided"}, {"method": "PBE+D3", "program": "our DFT code", "values": {"formation energy": -1.06}, "volume_above_measured_percent": -1.6, "magnetic_order": "antiferromagnetic", "vCPU_hours": 1.3, "longest_run": "Our DFT code, PBE+D3 single point with band energies (36 atoms, 126 k-points, bands at 49 k-points, spin-polarised): 73 s on 16 vCPUs (AMD EPYC)"}, {"method": "rev-vdW-DF2", "program": "VASP 6.6.1", "values": {"formation energy": -1.114}, "volume_above_measured_percent": -0.6, "magnetic_order": "ferromagnetic, undecided"}, {"method": "revPBE+D3", "program": "our DFT code", "values": {"formation energy": -0.967}, "volume_above_measured_percent": -2.1, "magnetic_order": "antiferromagnetic", "vCPU_hours": 1.7, "longest_run": "Our DFT code, revPBE+D3 relaxation (36 atoms, 126 k-points, spin-polarised, 4 steps): 2.3 min on 16 vCPUs (Intel Xeon)"}, {"method": "rVV10", "program": "VASP 6.6.1", "values": {"formation energy": -1.158}, "volume_above_measured_percent": 1.4, "magnetic_order": "ferrimagnetic, undecided", "notes_on_the_results": {"notes": ["Its ground state is ferrimagnetic by opposed spins, unequal in size or number, on sites that are all alike in the starting structure."]}}, {"method": "vdW-DF-cx", "program": "VASP 6.6.1", "values": {"formation energy": -1.083}, "volume_above_measured_percent": -2.2, "magnetic_order": "ferromagnetic, undecided"}, {"method": "vdW-DF2", "program": "VASP 6.6.1", "values": {"formation energy": -1.172}, "volume_above_measured_percent": 8.5, "magnetic_order": "ferrimagnetic, undecided", "notes_on_the_results": {"notes": ["Its ground state is ferrimagnetic by opposed spins, unequal in size or number, on sites that are all alike in the starting structure."]}}, {"method": "vdW-DF3-opt2", "program": "VASP 6.6.1", "values": {"formation energy": -1.143}, "volume_above_measured_percent": -1.5, "magnetic_order": "ferromagnetic, undecided"}], "meta-GGAs": [{"method": "LAK", "program": "VASP 6.6.1", "values": {"formation energy": -1.301}, "volume_above_measured_percent": 2.1, "magnetic_order": "ferromagnetic, undecided"}, {"method": "MS2", "program": "VASP 6.6.1", "values": {"formation energy": -1.102}, "volume_above_measured_percent": -0.5, "magnetic_order": "ferromagnetic, undecided"}, {"method": "revTPSS", "program": "VASP 6.6.1", "notes": ["In our tests this functional took one or more elements, which it isn't run on, to energies that seem too low by over 0.1 eV per atom. A compound could do the same."], "values": {"formation energy": -0.953}, "volume_above_measured_percent": -0.3, "magnetic_order": "ferromagnetic, undecided"}, {"method": "r²SCAN", "program": "our DFT code", "values": {"formation energy": -1.201, "cohesive energy": 3.81}, "volume_above_measured_percent": -0.9, "magnetic_order": "ferromagnetic, undecided", "vCPU_hours": 0.69, "longest_run": "Our DFT code, r²SCAN single point (36 atoms, 24 k-points, spin-polarised, light settings): 32 s on 4 vCPUs (AMD EPYC)"}, {"method": "r²SCAN", "program": "VASP 6.6.1", "values": {"formation energy": -1.203, "cohesive energy": 3.8}, "volume_above_measured_percent": -1.5, "magnetic_order": "ferromagnetic, undecided"}, {"method": "r²SCAN+D3", "program": "our DFT code", "values": {"formation energy": -1.211}, "volume_above_measured_percent": -3.1, "magnetic_order": "ferromagnetic, undecided", "vCPU_hours": 0.65, "longest_run": "Our DFT code, r²SCAN+D3 relaxation (36 atoms, 144 k-points, spin-polarised, 2 steps): 27 s on 16 vCPUs (Intel Xeon)"}, {"method": "r²SCAN+D4", "program": "our DFT code", "values": {"formation energy": -1.221}, "volume_above_measured_percent": -2.6, "magnetic_order": "ferromagnetic, undecided", "vCPU_hours": 0.71, "longest_run": "Our DFT code, r²SCAN+D4 relaxation (18 atoms, 288 k-points, spin-polarised, 2 steps): 29 s on 16 vCPUs (Intel Xeon)"}, {"method": "r²SCAN+rVV10", "program": "our DFT code", "values": {"formation energy": -1.234, "cohesive energy": 3.9}, "volume_above_measured_percent": -3.0, "magnetic_order": "ferromagnetic, undecided", "vCPU_hours": 0.61, "longest_run": "Our DFT code, r²SCAN+rVV10 single point (18 atoms, 48 k-points, spin-polarised, light settings): 17 s on 4 vCPUs (AMD EPYC)"}, {"method": "SCAN", "program": "VASP 6.6.1", "values": {"formation energy": -1.235}, "volume_above_measured_percent": -1.9, "magnetic_order": "ferromagnetic, undecided"}], "functionals with a Hubbard U": [{"method": "r²SCAN+U+rVV10", "program": "our DFT code", "is_fitted_to_such_measurements": true, "notes": ["The reference energies of O₂, F₂, Cl₂ and each metal with a U, and most values of U, were fitted to measured formation enthalpies, which may have included this crystal's."], "values": {"formation energy": -1.254}, "volume_above_measured_percent": -2.9, "magnetic_order": "ferromagnetic, undecided", "vCPU_hours": 0.78, "longest_run": "Our DFT code, r²SCAN+U+rVV10 single point (36 atoms, 24 k-points, spin-polarised, light settings): 34 s on 4 vCPUs (Intel Xeon Platinum 8259CL)"}], "hybrid functionals": [{"method": "B3LYP", "program": "our DFT code", "values": {"formation energy": -1.2}, "volume_above_measured_percent": 5.0, "magnetic_order": "ferromagnetic, undecided", "vCPU_hours": 3.9, "longest_run": "Our DFT code, B3LYP relaxation (36 atoms, 18 k-points, spin-polarised, 7 steps): 4.4 min on 16 vCPUs (Intel Xeon)"}, {"method": "HSE06+D3", "program": "our DFT code", "values": {"formation energy": -1.181}, "volume_above_measured_percent": -3.6, "magnetic_order": "ferromagnetic, undecided", "vCPU_hours": 5.6, "longest_run": "Our DFT code, HSE06+D3 single point (36 atoms, 18 k-points, spin-polarised): 7.2 min on 16 vCPUs (AMD EPYC)"}, {"method": "HSEsol", "program": "our DFT code", "values": {"formation energy": -1.233}, "volume_above_measured_percent": -3.4, "magnetic_order": "ferromagnetic, undecided", "vCPU_hours": 6.9, "longest_run": "Our DFT code, HSEsol relaxation (36 atoms, 18 k-points, spin-polarised, 7 steps): 11 min on 16 vCPUs (AMD EPYC)"}, {"method": "PBE0", "program": "our DFT code", "values": {"formation energy": -1.19}, "volume_above_measured_percent": 0.9, "magnetic_order": "ferromagnetic, undecided", "vCPU_hours": 4.1, "longest_run": "Our DFT code, PBE0 single point (36 atoms, 18 k-points, spin-polarised): 4.0 min on 16 vCPUs (Intel Xeon)"}, {"method": "r²SCAN0", "program": "our DFT code", "values": {"formation energy": -1.322}, "volume_above_measured_percent": -1.3, "magnetic_order": "ferromagnetic, undecided", "vCPU_hours": 3.2, "longest_run": "Our DFT code, r²SCAN0 single point (36 atoms, 18 k-points, spin-polarised): 2.0 min on 16 vCPUs (AMD EPYC)"}, {"method": "r²SCANh", "program": "our DFT code", "values": {"formation energy": -1.247}, "volume_above_measured_percent": -1.1, "magnetic_order": "ferromagnetic, undecided", "vCPU_hours": 2.8, "longest_run": "Our DFT code, r²SCANh single point (36 atoms, 18 k-points, spin-polarised): 99 s on 16 vCPUs (AMD EPYC)"}]}, "without_a_value": [{"methods": ["AM05 in VASP"], "why": "It ran, and gave no value of this that we count. Its report says: Elemental O couldn't be calculated in AM05, so there is no formation energy."}, {"methods": ["OFR2 in VASP"], "why": "Our set-up doesn't run it."}]}